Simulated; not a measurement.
{"formula": "YPSe2S2", "space_group": "P-1", "property": "spin–orbit splittings at the band edges", "method": {"name": "r²SCAN with spin–orbit coupling", "program": "dft", "known_error": "In our tests on 11 semiconductors with no atom heavier than tellurium, r²SCAN's split-off energies were typically 5% under the measured ones (in Carrier and Wei, arXiv:cond-mat/0403409), while its gaps are usually too narrow, and its spin splittings have had only one test against measurement (Sakano et al., arXiv:1205.3005)."}, "notes": ["The bands, and so the gap, were made self-consistent with spin–orbit coupling, with no atom moved.", "The crystal has an inversion, which with time reversal keeps every level twofold, so no band's spins are split.", "Coordinates of k are in the reciprocal axes of the conventional cell.", "The remaining notes are on the crystal's structure and ground state.", "The gap in r²SCAN+rVV10 is typically 20 to 30% too narrow, by our tests."], "values": {"r²SCAN_gap_without_the_coupling_eV": 1.65, "r²SCAN_gap_with_the_coupling_eV": 1.65, "valence_top_at": "near k = (0.23, 0.01, 0.36)", "conduction_bottom_at": "near k = (0.09, 0.02, 0.29)", "valence_spin_splitting_meV": 0, "valence_spin_splitting_coefficient_α_eV_Å": 0, "conduction_spin_splitting_meV": 0, "conduction_spin_splitting_coefficient_α_eV_Å": 0}, "structure": {"cell": {"a": 6.489, "b": 6.548, "c": 7.028, "alpha": 88.51, "beta": 87.02, "gamma": 86.55}, "sites": [["Y", "2i", 0.2037, 0.2248, 0.0611], ["P", "2i", 0.2966, 0.7519, 0.7941], ["Se", "2i", 0.3724, 0.7629, 0.0995], ["Se", "2i", 0.4293, 0.2584, 0.393], ["S", "2i", 0.0972, 0.0034, 0.746], ["S", "2i", 0.1081, 0.5135, 0.7616]], "relaxed_in": "r²SCAN+rVV10", "starting_structure": "a calculated one from the Open Quantum Materials Database"}, "ground_state": {"method": "r²SCAN+rVV10", "program": "dft", "energy_above_hull_meV_per_atom": 5, "magnetic_order": "none"}, "notes_on_the_results": {"notes": ["Without the coupling, neither edge is a threefold level that lies clear of the other bands, so no split-off energy is given."]}, "run_times": {"this_property": ["r²SCAN single point (12 atoms, 36 k-points): 12 s on 4 vCPUs (AMD EPYC).", "r²SCAN single point (12 atoms, 144 k-points): 9 s on 16 vCPUs (Intel Xeon).", "r²SCAN single point with band energies, 2 runs (12 atoms, 36 k-points): 8 s (bands at 59 k-points) and 15 s (bands at 129 k-points) on 16 vCPUs (AMD EPYC).", "r²SCAN single point with band energies (12 atoms, 36 k-points, bands at 15 k-points): 12 s on 4 vCPUs (AMD EPYC).", "r²SCAN+SOC single point with band energies (12 atoms, 36 k-points, with a search for the band edges over many further k-points): 39 s on 16 vCPUs (AMD EPYC).", "Together these used 21 vCPU-minutes."]}}